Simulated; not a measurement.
{"formula": "C12H8Br2S", "space_group": "Pc", "property": "refractive index and optical absorption", "method": {"name": "r²SCAN+rVV10 by independent particles, moved to HSE06's gap, without excitons, local fields, phonons or spin–orbit coupling", "program": "dft", "known_error": "In our tests on three crystals of molecules or rare-gas atoms the refractive index was 6 to 9% too high, partly because their relaxed cells are denser than the measured ones."}, "notes": ["Local fields, which are strong in a molecule or a molecular ion, would lower the index most along its bonds, and can halve the birefringence.", "The onsets rest on HSE06's gap, which is too narrow in such crystals, and leave out excitons, which lower a real edge and so take back much of that error, or reverse it. In our two tests, that gap lay 0.3 and 0.4 eV above the measured edge of absorption.", "The remaining notes are on the crystal's structure and ground state.", "In a crystal of molecules, the gap in r²SCAN+rVV10 was typically 35 to 45% narrower than by G₀W₀ in our tests."], "values": {"refractive_index_at_long_wavelengths": 2.0, "electronic_permittivity": 3.99, "refractive_index_at_589_nm": 2.15, "refractive_index_at_589_nm_by_polarisation": {"at 25° from a": 1.63, "along b": 2.27, "at 32° from c": 2.44}, "birefringence_at_long_wavelengths": 0.606, "birefringence_at_589_nm": 0.812, "abbe_number": 6.7, "onset_of_direct_absorption_at_1_per_μm_eV": 3.1, "onset_above_band_gap_eV": 0.02, "onset_of_direct_absorption_at_10_per_μm_eV": 3.12, "direct_absorption_at_589_nm_per_μm": 0, "efficiency_of_an_ideal_solar_cell_0.5_μm_thick_by_direct_absorption_percent": 3.5}, "structure": {"cell": {"a": 3.893, "b": 14.541, "c": 9.849, "beta": 96.4}, "sites": [["C", "2a", 0, 0.0071, 0], ["C", "2a", 0.0744, 0.155, 0.4647], ["C", "2a", 0.1368, 0.0772, 0.5451], ["C", "2a", 0.3578, 0.3356, 0.9381], ["C", "2a", 0.5432, 0.3281, 0.0657], ["C", "2a", 0.5586, 0.4856, 0.0248], ["C", "2a", 0.6081, 0.2428, 0.1386], ["C", "2a", 0.6582, 0.417, 0.1145], ["C", "2a", 0.7277, 0.0653, 0.2958], ["C", "2a", 0.7945, 0.0125, 0.8752], ["C", "2a", 0.8103, 0.2341, 0.2582], ["C", "2a", 0.8696, 0.1506, 0.3382], ["H", "2a", 0.0494, 0.0685, 0.0616], ["H", "2a", 0.1877, 0.2205, 0.4988], ["H", "2a", 0.2976, 0.0821, 0.6421], ["H", "2a", 0.4774, 0.183, 0.0912], ["H", "2a", 0.5641, 0.0597, 0.1999], ["H", "2a", 0.6826, 0.078, 0.841], ["H", "2a", 0.8096, 0.429, 0.2117], ["H", "2a", 0.9431, 0.2946, 0.3027], ["S", "2a", 0.325, 0.4463, 0.8774], ["Br", "2a", 0.1606, 0.2396, 0.8298], ["Br", "2a", 0.6646, 0.3895, 0.5454]], "relaxed_in": "r²SCAN+rVV10", "starting_structure": "a measured one from the Crystallography Open Database"}, "ground_state": {"method": "r²SCAN+rVV10", "program": "dft", "energy_above_hull_meV_per_atom": 215, "magnetic_order": "none"}, "notes_on_the_results": {"notes": ["Every transition is moved up by 0.62 eV, which makes the least direct gap 3.10 eV, as in HSE06. The band gap in HSE06 is 3.07 eV, and without phonons nothing is absorbed between the two.", "The transition across r²SCAN+rVV10's least direct gap, at Γ, is weak: its Kane energy 2|p|²/m is 0.59 eV, as a mean over polarisations. The first transition at that point whose mean Kane energy is 1 eV or more lies 0.08 eV higher. But absorption is strong just above that gap, so the transition across the least direct gap doesn't describe the edge.", "Some polarisation reaches 1 per μm at 3.10 eV, and at 3.93 eV all of them do, a spread of 0.84 eV. The first polarisation lies along b and the last at 27° from c, 90° apart.", "Up to 10 eV, the mean ε₂, smoothed by 0.1 eV, has 6 peaks, of which the lowest in energy and the most prominent are 5.7 at 3.3 eV, 2.5 at 4.3 eV, 2.4 at 6.2 eV and 4.8 at 9.6 eV.", "Sunlight (AM1.5G) offers 1.5 mA/cm² above the band gap of 3.07 eV, of which a film 500 nm thick on a mirror, with no reflection at its front, absorbs 1.4. With only the radiative loss of a perfect absorber with that gap, a film's efficiency would be 3.5%."]}, "run_times": {"this_property": ["HSE06 single point with band energies (46 atoms, 20 k-points, bands at 6 k-points): 21 s on 32 vCPUs (AMD EPYC).", "r²SCAN+rVV10 single point with independent-particle optics (46 atoms, 32 k-points, 201 bands, k·p interpolation between the k-points): 85 s on 16 vCPUs (Intel Xeon).", "r²SCAN+rVV10 single point with independent-particle optics (46 atoms, 32 k-points, 1 k-point for the optics, 63 empty bands): 37 s on 16 vCPUs (AMD EPYC).", "Together these used 44 vCPU-minutes."]}}